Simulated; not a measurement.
{"formula": "HfIrSb", "space_group": "F-43m", "property": "surface energy and band edges", "of": {"face": "(1 0 0)", "termination": "half a plane of Ir, with HfSb at 1.57 Å beneath it as cut"}, "method": {"name": "r²SCAN on a slab, with HSE06 for the band edges that are marked so", "program": "dft", "known_error": "In our tests on ten faces, ionisation energies were on average 0.4 eV off in HSE06 and 0.8 in r²SCAN, and up to 1.1 and 1.7 too low (MgO), and seven faces' affinities 0.3 and 0.4 eV off on average, and up to 0.9 and 1.2; the surface energy is untested."}, "notes": ["The band edges are the crystal's own, and leave out the face's states in the gap.", "The cut leaves half of one plane on each side, and a face that ends in a whole plane can have very different values.", "The cut breaks 10.1 Hf–Ir (2.73 Å), 10.1 Hf–Sb (3.15 Å) and 10.1 Ir–Sb (2.73 Å) bonds per nm², for the two new faces together.", "The slab is bare and stoichiometric. A learned potential (PET-OMat) chose its cut and starting positions, from which r²SCAN relaxed it, with its middle held. A reconstruction may have been missed.", "The remaining notes are on the crystal's structure and ground state.", "The gap in r²SCAN is typically 20 to 30% too narrow, by our tests.", "With spin–orbit coupling a gap in r²SCAN is usually too narrow, so it needn't be nearer the real one than the gap without."], "caution": "Some of these results are doubtful; see the notes after them.", "structure": {"cell": {"a": 6.299}, "sites": [["Hf", "4a", 0, 0, 0], ["Ir", "4c", 0.25, 0.25, 0.25], ["Sb", "4b", 0.5, 0.5, 0.5]], "relaxed_in": "r²SCAN", "starting_structure": "a calculated one from the Open Quantum Materials Database", "slab": {"atoms": 42, "thickness_A": 22.0, "surface_cell": {"a": 6.3, "b": 6.3, "gamma": 90.0}}}, "values": {"surface_energy_J_per_m2": 2.03, "ionisation_energy_eV": 4.52, "electron_affinity_eV": 3.2, "ionisation_energy_hse06_eV": 4.58, "electron_affinity_hse06_eV": 2.91, "gap_at_face_eV": 0.12, "filled_surface_states_above_valence_top_eV": 0.64, "empty_surface_states_below_conduction_bottom_eV": 0.56, "tensile_surface_stress_averaged_over_directions_N_per_m": 1.1, "outer_atoms_move_out_from_slab_middle_A": {"Ir": -0.39}}, "ground_state": {"method": "r²SCAN", "program": "dft", "energy_above_hull_meV_per_atom": 0, "magnetic_order": "none"}, "notes_on_the_results": {"notes": ["The band edges in HSE06 rest on its gap for the crystal, of 1.66 eV. In our tests on eight semiconductors of Ru or Ir, HSE06's gaps were 0.3 eV wider than measured on average, and r²SCAN's were the nearer in six.", "HSE06 was run on a mesh that is coarse for a slab with no gap, so its band edges are less sure.", "The values leave out spin–orbit coupling, which takes the crystal's gap from 1.32 to 1.17 eV, and can move both band edges.", "Another cut of this face gives 2.19 J/m², as the mean of its two sides."]}, "run_times": {"this_property": ["The learned potential PET-OMat, first guess at the structure, which DFT may not use (3 atoms): 8 s on 4 vCPUs (AMD EPYC).", "The learned potential PET-OMat, screening and relaxations of candidate slabs, 4 runs (at most 128 atoms): from 20 s (1 face) to 78 s (7 faces) on 16 vCPUs, summing to 2.7 min.", "r²SCAN relaxation in a fixed cell, 10 runs (cell with vacuum): from 15 s (21 atoms, 12 k-points, 5 steps) to 3.0 min (42 atoms, 36 k-points, 5 steps) on 16 vCPUs (AMD EPYC), summing to 10 min.", "r²SCAN relaxation in a fixed cell (15 atoms, 16 k-points, cell with vacuum, 5 steps): 44 s on 4 vCPUs (AMD EPYC).", "r²SCAN single point, 14 runs: from 7 s (3 atoms, 175 k-points) to 97 s (3 atoms, 3,510 k-points) on 4 vCPUs (AMD EPYC), summing to 9.1 min.", "r²SCAN single point, 12 runs (cell with vacuum): from 22 s (18 atoms, 169 k-points) to 3.5 min (42 atoms, 78 k-points) on 16 vCPUs, summing to 17 min.", "r²SCAN single point with band energies, 2 runs (cell with vacuum): 67 s (30 atoms, 35 k-points, bands at 26 k-points) and 3.4 min (42 atoms, 81 k-points, bands at 16 k-points) on 16 vCPUs (Intel Xeon).", "r²SCAN single point with band energies, 2 runs (3 atoms, bands at 1 k-point): 3 s (5×5×5 k-mesh) and 4 s (6×6×6 k-mesh) on 4 vCPUs (AMD EPYC).", "HSE06 single point with band energies (3 atoms, 6×6×6 k-mesh, bands at 3 k-points): 16 s on 16 vCPUs (AMD EPYC).", "HSE06 single point, 4 runs (cell with vacuum): from 70 s (15 atoms, 25 k-points) to 4.3 min (30 atoms, 16 k-points) on 16 vCPUs (AMD EPYC), summing to 11 min.", "Together these used 13 vCPU-hours.", "These runs were for 5 cuts of its faces together."]}}